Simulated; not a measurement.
{"formula": "Sn(BF4)F", "space_group": "Cc", "property": "dielectric response", "method": {"name": "r²SCAN perturbation theory for the field, and r²SCAN+rVV10 finite displacements for the vibrations, at 0 K", "program": "dft", "known_error": "In our tests against measurements, in r²SCAN, electronic permittivities of main-group and closed-shell compounds were typically 4% too high (65 crystals), and static ones under 20 were 4% off (85, mostly measured at room temperature)."}, "notes": ["The indices and the reflectance, at normal incidence, hold well below the gap and above the vibrations, and the polarisability is by Clausius and Mossotti's relation. A single permittivity is a mean over directions, and the single index and the reflectance follow from the mean electronic permittivity. The principal indices are listed lowest first, and the birefringence is their spread.", "Tensors have x along a and y in the plane of a and b, and a Born tensor is that of the atom at its site's listed position, with a row for each direction of the field. An element's sites are numbered in the structure's order.", "The listed frequencies are harmonic, at Γ and transverse, with each degenerate set given once. Stability away from Γ wasn't calculated.", "The static permittivity is for a cell that keeps its shape, so it leaves out any part from a piezoelectric strain.", "The values leave out spin–orbit coupling.", "The remaining notes are on the crystal's structure and ground state.", "The gap of a halide in r²SCAN+rVV10 is typically 25 to 35% too narrow, by our tests."], "caution": "The crystal's structure or ground state is in some doubt; see the notes after the results.", "values": {"static_permittivity": 11.0, "electronic_permittivity": 2.42, "ionic_permittivity": 8.55, "refractive_index": 1.56, "principal_refractive_indices": [1.538, 1.543, 1.585], "birefringence": 0.047, "reflectance_below_the_gap": 0.047, "electronic_polarisability_Å3_per_formula_unit": 7.5, "static_permittivity_tensor": [[16.3, 0, -2.74], [0, 7.98, 0], [-2.74, 0, 8.62]], "electronic_permittivity_tensor": [[2.45, 0, -0.07], [0, 2.38, 0], [-0.07, 0, 2.43]], "born_charges_e": [{"site": "Sn", "mean": 2.96, "tensor": [[3.2, 0.21, -0.31], [0.19, 2.91, -0.21], [-0.35, 0.07, 2.76]]}, {"site": "B", "mean": 2.52, "tensor": [[2.94, 0.25, -0.06], [0.19, 2.34, 0.06], [-0.03, 0.25, 2.28]]}, {"site": "F1", "mean": -1.29, "tensor": [[-0.63, -0.36, 0.25], [-0.31, -1.62, 0.94], [0.32, 1.34, -1.63]]}, {"site": "F2", "mean": -0.98, "tensor": [[-1.25, -0.09, -0.28], [0.01, -0.72, -0.23], [-0.14, -0.22, -0.96]]}, {"site": "F3", "mean": -1.11, "tensor": [[-1.75, -0.25, 0.24], [-0.37, -0.64, 0.24], [0.01, 0.14, -0.94]]}, {"site": "F4", "mean": -1.12, "tensor": [[-1.23, 0.88, -0.23], [0.64, -1.4, 0.27], [-0.19, 0.28, -0.74]]}, {"site": "F5", "mean": -0.97, "tensor": [[-1.28, 0.33, 0.39], [0.23, -0.87, -0.08], [0.38, -0.18, -0.77]]}], "infrared_active_frequencies_cm-1": [58, 62, 65, 68, 75, 90, 109, 111, 117, 120, 131, 134, 139, 141, 165, 170, 211, 273, 275, 332, 348, 367, 377, 383, 453, 500, 502, 511, 518, 528, 538, 761, 763, 920, 948, 1019, 1044, 1134, 1145], "permittivity_that_each_adds": [1.42, 0.03, 0.47, 0.25, 0.57, 2.94, 0.07, 0.06, 0.95, 0.12, 0.14, 0.18, 0.12, 0.0, 0.09, 0.1, 0.0, 0.04, 0.05, 0.02, 0.0, 0.02, 0.09, 0.24, 0.14, 0.01, 0.0, 0.01, 0.0, 0.0, 0.0, 0.0, 0.0, 0.1, 0.09, 0.09, 0.0, 0.02, 0.08], "other_optical_frequencies_cm-1": [], "highest_polar_longitudinal_frequency_cm-1": 1213}, "structure": {"cell": {"a": 11.044, "b": 6.628, "c": 5.572, "beta": 106.32}, "sites": [["Sn", "4a", 0, 0.217, 0], ["B", "4a", 0.2606, 0.309, -0.1227], ["F", "4a", 0.0541, 0.0404, 0.3234], ["F", "4a", 0.1512, 0.6354, 0.197], ["F", "4a", 0.2256, 0.2219, 0.0826], ["F", "4a", 0.3329, 0.5163, 0.4746], ["F", "4a", 0.3344, 0.1762, -0.2096]], "relaxed_in": "r²SCAN+rVV10", "starting_structure": "a calculated one from the Alexandria database"}, "ground_state": {"method": "r²SCAN+rVV10", "program": "dft", "energy_above_hull_meV_per_atom": 0, "magnetic_order": "none"}, "notes_on_the_results": {"notes": ["Of the 8.55 that the ions add to the mean permittivity, 2.94 comes from the vibration at 90 cm⁻¹ (kinetic energy 62% F and 35% Sn), 1.42 from that at 58 cm⁻¹ (61% F and 36% Sn) and 0.95 from that at 117 cm⁻¹ (83% F and 16% Sn). The polar vibrations' mean frequency, weighted by what each adds and taken over inverse squares, is 85 cm⁻¹.", "The lowest optical vibration's kinetic energy is 61% F and 36% Sn, and the highest one's 80% B and 20% F.", "The remaining notes are on the crystal's structure and ground state.", "The crystal's relaxation moved far from the starting structure.", "The crystal's strongest bonds, judged by their lengths, formed chains before its relaxation, and now form a three-dimensional network."]}, "run_times": {"this_property": ["r²SCAN+rVV10 finite-difference Γ-point phonons with their ground state (14 atoms, 48 k-points): 1.9 min on 16 vCPUs (Intel Xeon).", "r²SCAN DFPT permittivity and Born charges with their ground state (14 atoms, 48 k-points, further k-points of its own for the field's response): 12 s on 16 vCPUs (Intel Xeon).", "Together these used 34 vCPU-minutes."]}}